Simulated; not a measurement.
{"formula": "HfZr6Bi2", "space_group": "P-62m", "property": "relaxed structure and formation energy", "method": {"name": "r²SCAN", "program": "our DFT code", "known_error": "On compounds other than oxides and halides in our tests, it missed measured formation enthalpies by 0.06 eV per atom and volumes by 1.6% on average. Its competing phases and elements may have used any of our builds. Put on one zero, their energies agreed within 0.13 meV per atom in nine of ten, but about one magnetic run in fifty ended in another state."}, "notes": ["A learned potential took the relaxation's first steps, and DFT finished it. No distortion of lower symmetry was looked for, except any that an order of spins or orbitals brings, so the crystal may be unstable against one.", "The hull is built from a list of measured and predicted phases of these elements, in the same method. Most of those were relaxed by a learned potential and then loosely by DFT, which in a few left the potential's cell as it was.", "In our tests the cohesive energies of 22 transition metals missed by 0.4 eV per atom on average, and a compound carries its elements' errors in proportion.", "Without spin–orbit coupling, which lowers free atoms of Tl, Pb, Bi and Po, the cohesive energy is too high.", "The states at the Fermi level are averaged over about 0.1 eV.", "A label such as Zr1 counts that element's sites, in the structure's order.", "The formation energy is relative to hcp Hf, ω-Zr (lower in r²SCAN than its usual form) and rhombohedral Bi.", "Our list of phases has no other structure of this formula, so none was compared."], "structure": {"cell": {"a": 7.876, "c": 3.99}, "sites": [["Hf", "1a", 0, 0, 0], ["Zr", "3f", 0.4009, 0, 0], ["Zr", "3g", 0.7533, 0, 0.5], ["Bi", "2d", "1/3", "2/3", 0.5]], "relaxed_in": "r²SCAN", "before_relaxation": {"source": "a calculated one from the Alexandria database", "space_group": "P-62m", "cell": {"a": 7.939, "c": 3.952}, "sites": [["Hf", "1a", 0, 0, 0], ["Zr", "3f", 0.3995, 0, 0], ["Zr", "3g", 0.7509, 0, 0.5], ["Bi", "2d", "1/3", "2/3", 0.5]]}}, "values": {"formation_energy_eV_per_atom": -0.228, "energy_above_hull_meV_per_atom": 60, "cohesive_energy_eV_per_atom": 5.24, "band_gap_eV": 0.0, "states_at_fermi_level_per_eV_per_atom": 0.56, "unenhanced_sommerfeld_coefficient_mJ_per_K2_per_mol_of_atoms": 1.32, "density_g_per_cm3": 8.86, "volume_Å3_per_atom": 23.82, "magnetic_order": "none", "formation_energy_with_spin_orbit_eV_per_atom": -0.208, "band_gap_with_spin_orbit_eV": 0.0, "states_at_fermi_level_with_spin_orbit_per_eV_per_atom": 0.61, "dimensions_of_bonding": 3, "is_polar": false, "nearest_neighbours_Å": {"Hf–Zr": 2.78, "Zr–Bi": 3.02}, "neighbours": {"Hf": "9 Zr (6 at 2.78 and 3 at 3.16 Å) [tricapped trigonal prism]", "Zr1": "4 Bi at 3.12 Å, 1 Hf at 3.16 Å and 6 Zr (4 at 3.40 and 2 at 3.42 Å)", "Zr2": "2 Hf at 2.78 Å, 2 Bi at 3.02 Å and 8 Zr (2 at 3.36, 4 at 3.40 and 2 at 3.42 Å)", "Bi": "9 Zr (3 at 3.02 and 6 at 3.12 Å)"}, "shortest_distances_of_other_pairs_Å": {"Hf–Hf": 3.99, "Bi–Bi": 3.99}, "lowest_mixture_of_other_formulas": [{"formula": "Zr3Bi", "space_group": "I-4", "share_of_atoms": 0.889, "formation_energy_eV_per_atom": -0.324, "structure_is_from": "the Materials Project"}, {"formula": "Hf", "share_of_atoms": 0.111}], "energy_above_that_mixture_meV_per_atom": 60}, "notes_on_the_results": {"notes": ["The values with spin–orbit coupling rest on a further run, with no atom moved. All the others leave it out. In our tests on six compounds, our DFT code and VASP differed by 0.01 eV per atom on average in the coupling's effect on the formation energy. The coupling's change in the states at the Fermi level is only rough, above all near a band's edge, since its tetrahedra aren't corrected for the bands' curvature.", "No lower state came from starting with parallel or opposed spins."]}, "run_times": {"relaxation_and_ground_state": ["The learned potential PET-MAD, first guess at the structure, which DFT may not use (9 atoms): 12 s on 4 vCPUs (AMD EPYC).", "Our DFT code, r²SCAN single point, 11 runs (9 atoms): from 10 s (225 k-points, light settings) to 33 s (225 k-points, spin-polarised, light settings) on 4 vCPUs (AMD EPYC), summing to 3.5 min.", "Our DFT code, r²SCAN single point, 2 runs (18 atoms, spin-polarised, light settings): 45 s (5×5×5 k-mesh) and 75 s (162 k-points) on 16 vCPUs (Intel Xeon).", "Our DFT code, r²SCAN relaxation (9 atoms, 250 k-points, 6 steps): 33 s on 4 vCPUs (AMD EPYC).", "Our DFT code, r²SCAN single point with band energies (9 atoms, 250 k-points, bands at 128 k-points): 16 s on 16 vCPUs (AMD EPYC).", "Our DFT code, r²SCAN single point with density of states (9 atoms, 128 k-points, 1,024-point k-mesh for the density of states): 28 s on 4 vCPUs (AMD EPYC).", "Our DFT code, r²SCAN+SOC single point with density of states (9 atoms, 128 k-points, 1,024-point k-mesh for the density of states): 29 s on 16 vCPUs (AMD EPYC).", "Together these used 63 vCPU-minutes."]}}